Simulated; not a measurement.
{"formula": "C14H18N12O8Zn", "space_group": "P-1", "property": "Bader charges", "method": {"name": "r²SCAN+rVV10, with Bader's analysis of the density", "program": "our DFT code", "known_error": "In our tests on over 100 crystals, our DFT code's and VASP's mean charges of an element differed by 0.01 e in the median, and by about 0.3 e at most, in perchlorates, where our DFT code's match a calculation with all the electrons."}, "notes": ["Sites are numbered by element in the order of the structure's list, and are given only where an element's atoms differ by 0.05 e or more.", "A Bader charge is not an oxidation state: in a salt it's usually smaller, and in an alloy it also counts how the atoms share the space.", "Our own script averages the atoms' charges, and gives any maximum of the density on a bond between two like atoms of a non-metal or metalloid to those atoms.", "The remaining notes are on the crystal's structure and ground state.", "The gap in r²SCAN+rVV10 is typically 20 to 30% too narrow, by our tests."], "structure": {"cell": {"a": 7.352, "b": 8.437, "c": 8.569, "alpha": 74.46, "beta": 84.52, "gamma": 88.32}, "sites": [["Zn", "1a", 0, 0, 0], ["C", "2i", 0.0169, 0.8627, 0.3723], ["C", "2i", 0.0646, 0.7583, 0.5178], ["C", "2i", 0.1739, 0.6992, 0.2327], ["C", "2i", 0.2152, 0.5924, 0.3802], ["C", "2i", 0.3089, 0.4376, 0.3836], ["C", "2i", 0.3311, 0.8564, 0.842], ["C", "2i", 0.4692, 0.117, 0.2256], ["O", "2i", 0.0867, 0.1989, 0.0714], ["O", "2i", 0.2541, 0.7259, 0.842], ["O", "2i", 0.2628, 0.973, 0.8944], ["O", "2i", 0.3218, 0.3835, 0.8535], ["N", "2i", 0.0736, 0.8336, 0.2299], ["N", "2i", 0.1627, 0.6225, 0.5229], ["N", "2i", 0.3333, 0.376, 0.2553], ["N", "2i", 0.3679, 0.3333, 0.5184], ["N", "2i", 0.4072, 0.2319, 0.3181], ["N", "2i", 0.4312, 0.2036, 0.4748], ["H", "2i", 0.0705, 0.0311, 0.6314], ["H", "2i", -0.0274, 0.2559, 0.0949], ["H", "2i", 0.019, 0.7817, 0.6338], ["H", "2i", 0.1686, 0.2766, 0.987], ["H", "2i", 0.2203, 0.6739, 0.118], ["H", "2i", 0.3251, 0.3693, 0.7441], ["H", "2i", 0.384, 0.1326, 0.1253], ["H", "2i", 0.3101, 0.5014, 0.8407], ["H", "2i", 0.4538, -0.0065, 0.3064]], "relaxed_in": "r²SCAN+rVV10", "starting_structure": "a measured one from the Crystallography Open Database"}, "values": {"mean_charges_e": {"Zn": 1.4, "C": 0.78, "O": -1.26, "N": -0.7, "H": 0.35}, "charges_of_unlike_sites_e": {"C1": 0.54, "C2": 0.58, "C3": 0.58, "C4": 0.62, "C5": 1.03, "C6": 1.77, "C7": 0.3, "N1": -1.31, "N2": -1.23, "N3": -0.62, "N4": -0.64, "N5": -0.34, "N6": -0.07, "H1": 0.09, "H2": 0.63, "H3": 0.1, "H4": 0.65, "H5": 0.14, "H6": 0.62, "H7": 0.15, "H8": 0.63, "H9": 0.13}, "mean_basin_volumes_Å3": {"Zn": 8.9, "C": 8.2, "O": 17.5, "N": 13.4, "H": 3.9}}, "ground_state": {"method": "r²SCAN+rVV10", "program": "our DFT code", "energy_above_hull_meV_per_atom": 236, "magnetic_order": "none"}, "notes_on_the_results": {"notes": ["The basins leave out 3% of the cell, where the density is under 0.001 electrons per bohr³.", "The remaining notes are on the crystal's structure and ground state.", "Its volume ends 8% smaller and its cell's c ends 6% shorter than in the measured structure from which it began. The calculation leaves out thermal and zero-point expansion."]}, "run_times": {"this_property": ["Our DFT code, r²SCAN+rVV10 single point with Bader charges (53 atoms, 90 k-points): 35 s on 16 vCPUs (AMD EPYC)."]}}